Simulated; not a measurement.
{"formula": "GaSe2", "space_group": "P1", "property": "point defect", "of": {"defect": "P on Se's site", "site": ["Se", "1a", 0.4973, 0.8919, 0.2387]}, "method": {"name": "DD-RSH-CAM supercell at one k-point, with the atoms held where r²SCAN+rVV10 left them after a search in PBEsol, and corrected for its size", "program": "VASP 6.6.1, with our DFT code for the band gap and the permittivities, and pydefect 0.10.1 for the correction", "known_error": "Four deep acceptors' levels were 0.4 to 1.2 eV deeper than measured."}, "caution": "Some of these results are doubtful; see the notes after them.", "structure": {"cell": {"a": 3.849, "b": 6.041, "c": 6.901, "alpha": 69.54, "beta": 87.06, "gamma": 81.91}, "sites": [["Ga", "1a", 0, 0, 0], ["Ga", "1a", 0.324, 0.582, 0.739], ["Se", "1a", 0.1234, 0.9949, 0.6667], ["Se", "1a", 0.4014, 0.4863, 0.4292], ["Se", "1a", 0.4973, 0.8919, 0.2387], ["Se", "1a", 0.8427, 0.4184, 0.9709]], "relaxed_in": "r²SCAN+rVV10", "starting_structure": "a calculated one from the Alexandria database"}, "values": {"stable_charges": null, "transition_levels": null}, "ground_state": {"method": "r²SCAN+rVV10", "program": "our DFT code", "energy_above_hull_meV_per_atom": 82, "magnetic_order": "none"}, "notes_on_the_results": {"notes": ["Charges from +1 to −1 were calculated, in a supercell of 48 atoms whose images lie 10.6 Å apart. There, at one mean-value k-point, away from Γ, VASP relaxed eleven defect structures with PBEsol, and then, with r²SCAN+rVV10, the best at each charge that the defect held. A relaxation stops, often at its first step in the second functional, once it is predicted to gain under 4 meV more in the first or 8 meV in the second, and that gain is counted. One that runs out of steps may have up to 50 meV left. The size correction (after Kumagai and Oba) uses a static permittivity of 8.3 to 17.6 by axis. Of three sites it is on the one that is lowest at a charge of −1, by 0.56 and 0.89 eV in PBEsol. Its other charges were started only there, and on another site its levels may differ. Of the four sites that Se has, only three were calculated.", "VASP then ran DD-RSH-CAM on three of the defect's structures and on the perfect cell, with the atoms held. Those are the states that were stable in r²SCAN or might become so, and the hybrid hasn't tested any other charge. The valence-band top is the perfect cell's highest level, moved by r²SCAN's step from its k-point to the true top, and the gap of 1.8 eV is DD-RSH-CAM's by our DFT code. DD-RSH-CAM's share of exact exchange falls from 100% at short range to 12% at long range, which is the inverse of the crystal's electronic permittivity, and is half way between at 0.4 Å.", "Its levels in DD-RSH-CAM aren't settled, since at a charge of +1 and 0 a carrier has a wide orbital, which in so small a cell gains up to 0.2 eV too much by exchange with itself.", "Counting from the valence-band top, the study from r²SCAN+rVV10's energies, in HSE06's gap of 1.6 eV, has (0/−1) shallow, about 0.14 eV from the valence-band top by a hydrogen-like model.", "These further numbers aren't settled. By DD-RSH-CAM's own states, at +1, 0 and −1, (+1/0) lies 0.08 eV above the valence-band top, and (0/−1) lies 0.43 eV above the valence-band top. The energy of so spread a hole depends on the cell. At its one k-point, the perfect crystal's highest filled level lies 0.11 eV below the valence-band top, and the hole gains up to 0.20 eV by exchange with itself.", "The remaining notes are on the crystal's structure and ground state.", "At its size, the gap in r²SCAN+rVV10 is typically 20 to 40% too narrow, by our tests, and can be under half the real one."]}, "run_times": {"this_property": ["Our DFT code, r²SCAN DFPT permittivity and Born charges with their ground state (6 atoms, 160 k-points, 576-point k-mesh for the density and further k-points of its own for the field's response): 2.2 min on 16 vCPUs (AMD EPYC).", "Our DFT code, RPA@r²SCAN dielectric matrix at one q-point with its ground state (6 atoms, 4 k-points, 1,336 empty bands, 150 eV screening cutoff): 67 s on 16 vCPUs (Intel Xeon).", "Our DFT code, DD-RSH-CAM single point (6 atoms, 112 k-points): 3.4 min on 16 vCPUs (Intel Xeon).", "Our DFT code, DD-RSH-CAM's screened stand-in single point with band energies (6 atoms, 112 k-points, bands at 4 k-points): 95 s on 16 vCPUs (AMD EPYC).", "Our DFT code, r²SCAN single point, 2 runs (6 atoms): 13 s (72 k-points) and 30 s (280 k-points) on 4 vCPUs (AMD EPYC).", "Our DFT code, r²SCAN single point with band energies, 3 runs (6 atoms, 72 k-points): from 17 s (bands at 75 k-points) to 27 s (bands at 216 k-points) on 4 vCPUs (AMD EPYC), summing to 66 s.", "Our DFT code, HSE06 single point with band energies (6 atoms, 112 k-points, bands at 4 k-points): 2.2 min on 16 vCPUs (AMD EPYC).", "Our DFT code, r²SCAN single point with band energies (6 atoms, 144 k-points, bands at 4 k-points): 24 s on 4 vCPUs (Intel Xeon).", "Our DFT code, r²SCAN DFPT Γ-point phonons, permittivity and Born charges with their ground state (6 atoms, 160 k-points, 576-point k-mesh for the density and further k-points of its own for the field's response): 1.9 min on 16 vCPUs (AMD EPYC).", "pydefect, finite-size charge corrections, 12 runs: 2 to 3 s each on 4 vCPUs (AMD EPYC), summing to 26 s.", "Its runs, timed or not, include those on the perfect crystal, and the semilocal search for the defect's structures."]}}